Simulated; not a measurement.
{"formula": "Sr2PtGa3", "space_group": "P-6m2", "property": "relaxed structure and formation energy", "method": {"name": "r²SCAN", "program": "our DFT code", "known_error": "On alloys and other crystals with few anions or none in our tests, it missed measured formation enthalpies by 0.05 eV per atom and volumes by 1.5% on average. Its competing phases and elements may have used one too. Put on one zero, their energies agreed within 0.13 meV per atom in nine of ten, but about one magnetic run in fifty ended in another state."}, "notes": ["A learned potential took the relaxation's first steps, and DFT finished it. No distortion of lower symmetry was looked for, except any that an order of spins or orbitals brings, so the crystal may be unstable against one.", "The values with spin–orbit coupling rest on a further run, with no atom moved. All the others leave it out. In our tests on six compounds, our DFT code and VASP differed by 0.01 eV per atom on average in the coupling's effect on the formation energy.", "The hull is built from a list of measured and predicted phases of these elements, in the same method. Most of those were relaxed by a learned potential and then loosely by DFT, which in a few left the potential's cell as it was.", "In our tests the cohesive energies of 22 transition metals missed by 0.4 eV per atom on average, and a compound carries its elements' errors in proportion.", "The states at the Fermi level are averaged over about 0.1 eV.", "A label such as Ga1 counts that element's sites, in the structure's order."], "values": {"formation_energy_eV_per_atom": -0.739, "energy_above_hull_meV_per_atom": 21, "cohesive_energy_eV_per_atom": 3.7, "band_gap_eV": 0.0, "states_at_fermi_level_per_eV_per_atom": 0.59, "unenhanced_sommerfeld_coefficient_mJ_per_K2_per_mol_of_atoms": 1.39, "density_g_per_cm3": 6.4, "volume_Å3_per_atom": 25.07, "magnetic_order": "none", "formation_energy_with_spin_orbit_eV_per_atom": -0.727, "band_gap_with_spin_orbit_eV": 0.0, "states_at_fermi_level_with_spin_orbit_per_eV_per_atom": 0.61, "dimensions_of_bonding": 3, "is_polar": false, "nearest_neighbours_Å": {"Ga–Ga": 2.49, "Pt–Ga": 2.49, "Sr–Ga": 3.37}, "neighbours": {"Sr": "9 Ga (3 at 3.37 and 6 at 3.46 Å) and 3 Pt at 3.37 Å", "Pt": "3 Ga at 2.49 Å and 6 Sr at 3.37 Å", "Ga1": "3 Ga at 2.49 Å and 6 Sr at 3.46 Å", "Ga2": "3 Pt at 2.49 Å and 6 Sr at 3.37 Å", "Ga3": "3 Ga at 2.49 Å and 6 Sr at 3.46 Å"}, "lowest_mixture_of_other_formulas": [{"formula": "SrGa2", "space_group": "P6/mmm", "share_of_atoms": 0.5, "formation_energy_eV_per_atom": -0.602, "structure_is_from": "the Materials Project"}, {"formula": "SrPtGa", "space_group": "P2_13", "share_of_atoms": 0.5, "formation_energy_eV_per_atom": -0.92, "structure_is_from": "Alexandria"}], "energy_above_that_mixture_meV_per_atom": 21}, "structure": {"cell": {"a": 4.308, "c": 9.36}, "sites": [["Sr", "2g", 0, 0, 0.2426], ["Pt", "1c", "1/3", "2/3", 0], ["Ga", "1d", "1/3", "2/3", 0.5], ["Ga", "1e", "2/3", "1/3", 0], ["Ga", "1f", "2/3", "1/3", 0.5]], "relaxed_in": "r²SCAN", "before_relaxation": {"source": "a calculated one, made by putting other elements into a structure from the Materials Project or the Crystallography Open Database and relaxing it with the learned potential PET-OMat", "space_group": "P-6m2", "cell": {"a": 4.371, "c": 9.306}, "sites": [["Sr", "2g", 0, 0, 0.2388], ["Pt", "1c", "1/3", "2/3", 0], ["Ga", "1d", "1/3", "2/3", 0.5], ["Ga", "1e", "2/3", "1/3", 0], ["Ga", "1f", "2/3", "1/3", 0.5]]}}, "notes_on_the_results": {"notes": ["The formation energy is relative to fcc Sr (ferromagnetic in r²SCAN, unlike the real metal; the moments lower it by about 8 meV per atom), fcc Pt and α-Ga.", "Another structure of this formula, one from Alexandria in space group Pmm2, lies 20 meV per atom above the crystal.", "No moments survive from a start with parallel spins. The first, coarse run had moments, which died in the relaxation."]}, "run_times": {"relaxation_and_ground_state": ["Our DFT code, r²SCAN single point, 4 runs (6 atoms): from 11 s (256 k-points, light settings) to 23 s (81 k-points, spin-polarised) on 4 vCPUs (AMD EPYC), summing to 73 s.", "Our DFT code, r²SCAN relaxation, 3 runs (6 atoms, 5 steps): from 14 s (324 k-points, spin-polarised) to 16 s (864 k-points) on 16 vCPUs (AMD EPYC), summing to 45 s.", "Our DFT code, r²SCAN single point with band energies (6 atoms, 405 k-points, bands at 128 k-points): 34 s on 4 vCPUs (AMD EPYC).", "Our DFT code, r²SCAN single point with density of states (6 atoms, 147 k-points, 1,176-point k-mesh for the density of states): 17 s on 4 vCPUs (AMD EPYC).", "Our DFT code, r²SCAN+SOC single point with density of states (6 atoms, 147 k-points, 1,176-point k-mesh for the density of states): 20 s on 16 vCPUs (AMD EPYC).", "Together these used 26 vCPU-minutes."]}}